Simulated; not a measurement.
{"formula": "Zn2GeSiP4", "space_group": "I-4", "property": "Seebeck coefficient against doping and temperature", "of": {"carriers": "electrons"}, "method": {"name": "Boltzmann equation at a constant relaxation time, on HSE06's bands with spin–orbit coupling, as our own script fitted them to its levels and r²SCAN's", "program": "The DFT code and BoltzTraP2 26.3.1"}, "notes": ["Each mass is that of one parabolic band with as many electrons and the same conductivity or Seebeck coefficient.", "The values without an axis are for grains of all orientations side by side.", "While one sign of carrier conducts, the coefficient depends on how the relaxation time changes with energy, and not on its length. The second set of values has scattering in proportion to the density of states, which in doped crystals missed measurements by more, nearly always falling short, and sometimes had the wrong sign.", "Doping only moves the Fermi level in the static crystal's bands, which is crude at 10²¹ per cm³. Phonon drag and polarons are left out, and whether the crystal can be so doped or so heated isn't calculated.", "The remaining notes are on the crystal's structure and ground state.", "The gap in r²SCAN is typically 20 to 30% too narrow, by our tests."], "caution": "Some of these results are doubtful; see the notes after them.", "values": {"net_doping_per_cm3": [1e+18, 1e+19, 1e+20, 1e+21], "seebeck_coefficient_microvolt_per_K": {"300 K": [-457, -265, -106, -46], "600 K": [-566, -370, -191, -85], "900 K": [-641, -444, -257, -119]}, "seebeck_coefficient_with_scattering_by_density_of_states_microvolt_per_K": {"300 K": [-399, -210, -69, -15], "600 K": [-497, -301, -126, -31], "900 K": [-555, -358, -172, -49]}, "seebeck_coefficient_by_axis_microvolt_per_K": {"a": {"300 K": [-466, -274, -114, -50], "600 K": [-584, -387, -209, -92], "900 K": [-662, -465, -277, -128]}, "c": {"300 K": [-450, -258, -99, -37], "600 K": [-549, -353, -171, -71], "900 K": [-614, -417, -229, -102]}}, "conductivity_over_relaxation_time_1e18_per_ohm_m_s": {"300 K": [0.046, 0.46, 4.5, 46], "600 K": [0.046, 0.46, 4.5, 46], "900 K": [0.045, 0.45, 4.5, 45]}, "conductivity_over_relaxation_time_by_axis_1e18_per_ohm_m_s": {"a": {"300 K": [0.032, 0.32, 3.4, 46], "600 K": [0.035, 0.35, 3.6, 46], "900 K": [0.038, 0.38, 3.9, 45]}, "c": {"300 K": [0.075, 0.74, 6.8, 46], "600 K": [0.068, 0.67, 6.3, 45], "900 K": [0.061, 0.6, 5.8, 44]}}, "undoped_seebeck_coefficient_microvolt_per_K": {"900 K": 146}, "undoped_seebeck_coefficient_with_scattering_by_density_of_states_microvolt_per_K": {"900 K": -237}, "undoped_seebeck_coefficient_by_axis_microvolt_per_K": {"a": {"900 K": 240}, "c": {"900 K": 1}}, "undoped_conductivity_over_relaxation_time_1e18_per_ohm_m_s": {"900 K": 6.9e-05}, "undoped_conductivity_over_relaxation_time_by_axis_1e18_per_ohm_m_s": {"a": {"900 K": 6.2e-05}, "c": {"900 K": 8.1e-05}}, "undoped_carriers_of_each_sign_per_cm3": {"900 K": 680000000000000.0}, "fermi_level_above_the_conduction_band_bottom_eV": {"300 K": [-0.07, -0.01, 0.1, 0.36], "600 K": [-0.2, -0.08, 0.07, 0.35], "900 K": [-0.36, -0.18, 0.02, 0.33]}, "conductivity_mass_in_electron_masses": {"300 K": [0.61, 0.61, 0.62, 0.61], "600 K": [0.62, 0.62, 0.62, 0.62], "900 K": [0.62, 0.62, 0.62, 0.63]}, "seebeck_mass_in_electron_masses": {"300 K": [0.76, 0.77, 0.84, 1.5], "600 K": [0.88, 0.89, 0.96, 1.5], "900 K": [1.0, 1.1, 1.1, 1.5]}, "highest_power_factor_over_relaxation_time_1e10_W_per_m_K2_s": {"300 K": 9.6, "600 K": 33, "900 K": 64}, "doping_at_that_power_factor_per_cm3": {"300 K": 1e+21, "600 K": 1e+21, "900 K": 1e+21}, "seebeck_coefficient_at_that_power_factor_microvolt_per_K": {"300 K": -46, "600 K": -85, "900 K": -119}, "with_a_coefficient_of_at_least_100_microvolt_per_K": {"highest_power_factor_over_relaxation_time_1e10_W_per_m_K2_s": {"300 K": 5.2, "600 K": 29}, "doping_at_that_power_factor_per_cm3": {"300 K": 1e+20, "600 K": 6e+20}, "seebeck_coefficient_at_that_power_factor_microvolt_per_K": {"300 K": -101, "600 K": -100}}, "gap_of_these_bands_eV": 1.87}, "structure": {"cell": {"a": 5.413, "c": 10.595}, "sites": [["Zn", "2a", 0, 0, 0], ["Zn", "2c", 0, 0.5, 0.25], ["Ge", "2b", 0, 0, 0.5], ["Si", "2d", 0, 0.5, 0.75], ["P", "8g", 0.2395, 0.2563, 0.6277]], "relaxed_in": "r²SCAN", "starting_structure": "a calculated one from the Open Quantum Materials Database"}, "ground_state": {"method": "r²SCAN", "program": "dft", "energy_above_hull_meV_per_atom": 0, "magnetic_order": "none"}, "notes_on_the_results": {"notes": ["The bands are r²SCAN's, corrected by a fit to HSE06's own levels at 58 k-points. Near the edges the fit misses a point that is left out of it by about 5 meV, on average.", "The bands have a gap of 1.87 eV, against a gap of 1.38 eV in r²SCAN with spin–orbit coupling.", "Within 0.3 eV of their bottom, the conduction bands have minima at the zone-boundary point k = (0, 0, 1) (one valley) and at Γ (one valley, 0.18 eV higher). Here k is in the reciprocal axes of the conventional cell. Valleys with a barrier of under 15 meV between them count as one. Where two bands cross, the interpolation can make the crossing look like a valley.", "The sums count the calculated bands' states within 1.2 eV of the band edges, with BoltzTraP2's limit on the Fermi function's argument (fd._FD_XMAX) set to 60. For the second set, our script finds the mean squared velocity at each energy in bins of 0.005 meV, on up to eight randomly shifted k-meshes.", "BoltzTraP2 interpolated the bands from 470 k-points that symmetry leaves distinct, and misses further points near the edges by about 2 meV. As a check, the sums were repeated with those further points in the interpolation, with other random shifts. That changes the given tables of Seebeck coefficients and conductivities by 3% or less, with a coefficient's size taken as at least 86 μV/K and at most 500.", "The undoped values hang on the gap, and the coefficient above all on the assumption that electrons and holes have the same relaxation time. At 900 K the two sets disagree even in its sign, so the bands alone don't settle it. At 900 K they hold only for a perfect crystal, since a real one's defects can outnumber so few carriers. At 300 and 600 K so few carriers cross the gap that they aren't given.", "The highest power factor is sought among the dopings of 10¹⁷ to 10²¹ per cm³ that give the coefficient the carriers' own sign, and leave the Fermi level within 0.5 eV of the gap. At 300, 600 and 900 K it is still rising at one of those limits. At 300 and 600 K its coefficient is under 100 μV/K in size, so the carriers' own conduction of heat would leave a poor thermoelectric."], "on_the_method": {"known_error": "In our only tests with gaps over 1 eV in r²SCAN, on three oxides and TiCoSb, whose gaps reach 2.2 eV, it fell short of all 14 measured coefficients, typically by a third."}}, "run_times": {"this_property": ["r²SCAN+SOC single point with band energies, 7 runs (8 atoms, 75 k-points): from 9 s (bands at 21 k-points) to 28 s (bands at 167 k-points) on 16 vCPUs (AMD EPYC), summing to 1.9 min.", "r²SCAN+SOC single point with band energies (8 atoms, 75 k-points, bands at 11 k-points): 19 s on 4 vCPUs (AMD EPYC).", "Gaussian-process model of a hybrid's correction to the bands, 4 runs: 3 s each on 4 vCPUs (Intel Xeon), summing to 12 s.", "HSE06+SOC single point with band energies, 3 runs (8 atoms, 4×4×4 k-mesh, light settings): from 1.8 min (bands at 13 k-points) to 2.2 min (bands at 18 k-points) on 16 vCPUs (AMD EPYC), summing to 5.9 min.", "BoltzTraP2, band interpolation and Boltzmann transport, 2 runs (8 atoms, 16 bands): 41 s (470 irreducible k-points) and 41 s (506 irreducible k-points) on 4 vCPUs (AMD EPYC).", "BoltzTraP2, band interpolation and search for valleys (8 atoms, 16 bands, 470 irreducible k-points): 35 s on 4 vCPUs (Intel Xeon).", "Together these used 2.3 vCPU-hours."]}}